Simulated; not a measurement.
{"formula": "Au3InGa2", "space_group": "P2_1/m", "property": "plasma frequency and Fermi velocity", "method": {"name": "r²SCAN", "program": "The DFT code and BoltzTraP2 26.3.1", "known_error": "In our tests on 28 metals, its plasma frequencies missed the measured ones by 13% in the median and were mostly too high, most of all in the magnets Fe and FeSn, at 1.7 and 2.6 times the measured."}, "notes": ["BoltzTraP2 interpolated the bands from 5055 irreducible k-points. The sums over the Fermi surface are at 300 K, without spin–orbit coupling. The plasma frequency is Drude's, unscreened. All electrons are taken to have one mean free path λ, which isn't calculated. Correlations that make electrons heavier are left out."], "structure": {"cell": {"a": 6.528, "b": 4.302, "c": 8.491, "beta": 95.46}, "sites": [["Au", "2e", 0.1727, 0.25, 0.1565], ["Au", "2e", 0.2079, 0.25, 0.4899], ["Au", "2e", 0.3026, 0.25, 0.8435], ["In", "2e", 0.5859, 0.25, 0.3465], ["Ga", "2e", 0.6973, 0.25, 0.9798], ["Ga", "2e", 0.924, 0.25, 0.6868]], "relaxed_in": "r²SCAN", "starting_structure": "a calculated one from the Alexandria database"}, "values": {"plasma_frequency_eV": 6.33, "rms_fermi_velocity_1e5_m_per_s": 9.87, "resistivity_times_mean_free_path_1e-16_ohm_m2": 12.6, "lowest_plasma_frequency_eV": 5.44, "highest_plasma_frequency_eV": 7.38, "resistivity_times_mean_free_path_along_best_axis_1e-16_ohm_m2": 10.0, "resistivity_times_mean_free_path_along_worst_axis_1e-16_ohm_m2": 16.2}, "ground_state": {"method": "r²SCAN", "program": "dft", "energy_above_hull_meV_per_atom": 58, "magnetic_order": "none"}, "notes_on_the_results": {"notes": ["The plasma frequency is 7.38 eV along b, 6.02 at 10° from [101] and 5.44 at 5° from [10−1], with a root mean square of 6.33. On their own k-mesh, these sums have 0.31 states per eV and atom at the Fermi level.", "The resistivity times λ is 10.0 × 10⁻¹⁶ Ω m² along b, 13.3 at 13° from [101] and 16.2 at 2° from [10−1], with a harmonic mean of 12.6."]}, "run_times": {"this_property": ["r²SCAN single point with band energies, 15 runs (12 atoms, 200 k-points): from 16 s (bands at 88 k-points) to 40 s (bands at 888 k-points) on 16 vCPUs, summing to 7.2 min.", "BoltzTraP2, band interpolation and Boltzmann transport, 4 runs (12 atoms): from 16 s (10 bands, 252 irreducible k-points) to 37 s (10 bands, 1,776 irreducible k-points) on 4 vCPUs (AMD EPYC), summing to 90 s.", "BoltzTraP2, band interpolation and Boltzmann transport (12 atoms, 10 bands, 5,055 irreducible k-points): 81 s on 32 vCPUs (AMD EPYC).", "Together these used 2.7 vCPU-hours."]}}